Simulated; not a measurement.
{"material": "amorphous Y₀.₈Zr₀.₂O₁.₆ on Si", "family": "amorphous insulators on silicon, germanium and other cubic channels", "design": {"channel": "Si", "host": "Y", "guest": "Zr", "share": 0.2, "nitrogen": 0}, "what": "one cell of amorphous Y₀.₈Zr₀.₂O₁.₆", "formula": "Y32Zr8O64", "method": "Quenched from the melt with the learned potential PET-MAD, which also gave the vibrations, and relaxed with its cell in r²SCAN (our DFT code). The gap with vibrations is from one snapshot, so its difference from the gap at rest is noisy. A gap is at Γ. It passes over one filled level for every 20 anions, and up to as many empty ones that are spread over fewer than ten atoms. The optical permittivity is from r²SCAN in VASP.", "check_against_measurements": {"summary": "This method failed its check, against internal photoemission from one group on 12 channels and photoemission from seven groups on silicon. Between channels, a change in the insulator's conduction edge over the channel's valence edge was 0.68 eV off (root mean square), where 0.5 was allowed and predicting no change gives 0.70. A change of insulator was 0.69 eV off for electrons, against 0.64, and 0.87 for holes, against 0.92. Without silica, both were about twice as far off as predicting no change. Against internal photoemission, the conduction edges of insulators other than silica lay 0.5 eV too low on silicon, on average, and 0.5 eV too high on germanium. Barriers for holes were 0.7 eV too high on average, and Al₂O₃'s and HfO₂'s on silicon 0.9 to 2.3 eV too high. Nine of the alloy channels weren't compared, SiGe among them. The channel's gap, which the barrier for electrons subtracts, is unchecked, as are the density, the permittivity and the bonds.", "properties": {}}, "caveats": ["By our own rule, a cell is partly crystallised if its cations' strongest Bragg peak is over half a perfect crystal's. Glassy ones have 0.15 to 0.4 of it, and some lie between.", "The hybrid's gaps of these glasses can miss those of real films by about 2 eV either way. Silica's is 9.9 eV against a measured 8.9 (Afanas'ev and Stesmans, 2000)."], "quench_ps": 14.1, "partly_crystallised": false, "density_g_cm3": 5.094, "optical_permittivity_zz": 3.958, "gap_ev": {"r2scan": 4.349, "hse06": 5.321, "dielectric_dependent_pbe0": 6.096, "dielectric_dependent_pbe0_with_vibrations": 5.795}, "cations": {"Y": {"anions_around": 6.406, "median_bond_angstrom": 2.295}, "Zr": {"anions_around": 5.875, "median_bond_angstrom": 2.097}}, "largest_force_left_ev_angstrom": 0.035, "structure_from_learned_potential": {"lattice_angstrom": [[11.523, 0.0, 0.0], [0.0, 11.523, 0.0], [0.0, 0.0, 11.523]], "sites_fractional": [["Y", 0.4762, 0.149, 0.6312], ["Y", 0.3432, 0.0277, 0.2183], ["O", 0.7027, 0.6796, 0.2407], ["Zr", 0.0743, 0.4765, 0.2219], ["O", 0.5319, 0.499, 0.4856], ["O", 0.8716, 0.7728, 0.3788], ["O", 0.6851, 0.1981, 0.1931], ["Y", 0.6935, 0.6065, 0.0542], ["O", 0.6433, 0.8017, 0.4665], ["Zr", 0.6988, 0.8482, 0.3088], ["Y", 0.5399, 0.3076, 0.1191], ["O", 0.6153, 0.2759, 0.9496], ["Zr", 0.809, 0.0792, 0.1619], ["Y", 0.5258, 0.6986, 0.8088], ["Y", 0.5172, 0.396, 0.8375], ["Y", 0.8846, 0.1363, 0.477], ["O", 0.9243, 0.4059, 0.1561], ["O", 0.8661, 0.2614, 0.8334], ["O", 0.0087, 0.546, 0.3901], ["O", 0.6561, 0.4511, 0.1698], ["O", 0.0309, 0.0163, 0.3454], ["Y", 0.0844, 0.4124, 0.5111], ["Y", 0.0833, 0.1764, 0.2423], ["O", 0.4885, 0.2485, 0.4737], ["Y", 0.7017, 0.1613, 0.8394], ["O", 0.3031, 0.0777, 0.608], ["O", 0.5418, 0.9007, 0.2478], ["Y", 0.3742, 0.5646, 0.5669], ["Zr", 0.8561, 0.6146, 0.3199], ["O", 0.7226, 0.2443, 0.4363], ["O", 0.2061, 0.1003, 0.1048], ["O", 0.8153, 0.0389, 0.6329], ["O", 0.9721, 0.4794, 0.8706], ["O", 0.0503, 0.0981, 0.5955], ["Y", 0.8597, 0.6556, 0.7621], ["O", 0.1268, 0.8649, 0.6043], ["Y", 0.0416, 0.6867, 0.999], ["Y", 0.18, 0.0062, 0.4765], ["O", 0.9152, 0.3149, 0.5547], ["O", 0.1074, 0.3542, 0.7002], ["O", 0.9882, 0.546, 0.6402], ["O", 0.9627, 0.634, 0.1797], ["Y", 0.0393, 0.707, 0.5363], ["Y", 0.1807, 0.1735, 0.7224], ["O", 0.4187, 0.43, 0.2378], ["O", 0.3998, 0.6795, 0.3967], ["O", 0.1204, 0.7728, 0.3687], ["Y", 0.6657, 0.3887, 0.5488], ["O", 0.2036, 0.6382, 0.6271], ["O", 0.2411, 0.1409, 0.3469], ["O", 0.7036, 0.7947, 0.7886], ["O", 0.401, 0.3789, 0.9942], ["O", 0.7676, 0.4862, 0.696], ["Y", 0.7857, 0.3417, 0.2753], ["O", 0.7354, 0.0413, 0.9954], ["Y", 0.266, 0.2444, 0.994], ["Y", 0.079, 0.0119, 0.9765], ["O", 0.2075, 0.5942, 0.2114], ["O", 0.753, 0.4925, 0.3907], ["O", 0.3548, 0.1925, 0.823], ["Y", 0.5473, 0.5582, 0.3071], ["O", 0.6282, 0.787, 0.012], ["O", 0.6024, 0.5532, 0.9051], ["Y", 0.14, 0.5314, 0.7783], ["O", 0.4038, 0.8082, 0.9043], ["O", 0.5545, 0.0129, 0.5184], ["O", 0.1094, 0.2017, 0.9013], ["O", 0.1492, 0.3703, 0.0895], ["O", 0.4217, 0.5402, 0.748], ["Y", 0.2346, 0.7962, 0.7432], ["Y", 0.332, 0.5328, 0.0793], ["Y", 0.9944, 0.8569, 0.2515], ["Zr", 0.2718, 0.7414, 0.2953], ["O", 0.9578, 0.1325, 0.0804], ["O", 0.0687, 0.8527, 0.0788], ["O", 0.1202, 0.3472, 0.3303], ["O", 0.9003, 0.1938, 0.2894], ["O", 0.8862, 0.7913, 0.6298], ["O", 0.6016, 0.2822, 0.7038], ["O", 0.3161, 0.9074, 0.377], ["O", 0.3097, 0.8364, 0.158], ["O", 0.8465, 0.6996, 0.96], ["Y", 0.4583, 0.8499, 0.4835], ["Y", 0.3438, 0.3069, 0.3681], ["Y", 0.6897, 0.9079, 0.6306], ["Zr", 0.4698, 0.828, 0.0784], ["O", 0.4508, 0.1826, 0.238], ["O", 0.4379, 0.0032, 0.0418], ["O", 0.2735, 0.416, 0.5091], ["O", 0.4697, 0.6541, 0.1353], ["O", 0.2046, 0.5925, 0.9492], ["O", 0.4206, 0.777, 0.6544], ["Y", 0.5917, 0.1283, 0.3642], ["Y", 0.9748, 0.9457, 0.696], ["O", 0.9221, 0.9402, 0.878], ["O", 0.0579, 0.7187, 0.8071], ["Y", 0.4033, 0.0043, 0.8623], ["Zr", 0.909, 0.3852, 0.7163], ["Y", 0.9758, 0.3171, 0.985], ["Zr", 0.7772, 0.8719, 0.957], ["O", 0.5697, 0.027, 0.7645], ["O", 0.7575, 0.0135, 0.3373], ["O", 0.2009, 0.9746, 0.8266], ["O", 0.8202, 0.8951, 0.1501]]}, "structure_after_r2scan": {"lattice_angstrom": [[11.437, 0.121, -0.125], [0.121, 11.536, -0.151], [-0.125, -0.151, 11.366]], "sites_fractional": [["Y", 0.4768, 0.1442, 0.6336], ["Y", 0.3448, 0.0396, 0.2267], ["O", 0.693, 0.6868, 0.24], ["Zr", 0.071, 0.4814, 0.2144], ["O", 0.4986, 0.4724, 0.4478], ["O", 0.8696, 0.7742, 0.3825], ["O", 0.6877, 0.2048, 0.2024], ["Y", 0.7181, 0.6073, 0.059], ["O", 0.6318, 0.8002, 0.4641], ["Zr", 0.6897, 0.8558, 0.3112], ["Y", 0.5483, 0.3161, 0.1164], ["O", 0.6376, 0.2807, 0.9519], ["Zr", 0.8107, 0.0814, 0.1692], ["Y", 0.5391, 0.6939, 0.8099], ["Y", 0.5366, 0.3958, 0.8396], ["Y", 0.8789, 0.1328, 0.4884], ["O", 0.9357, 0.3822, 0.1617], ["O", 0.8728, 0.2582, 0.8258], ["O", 0.0053, 0.5442, 0.3846], ["O", 0.6661, 0.4574, 0.1769], ["O", 0.0349, 0.0103, 0.3381], ["Y", 0.0852, 0.4079, 0.5069], ["Y", 0.0832, 0.1792, 0.2543], ["O", 0.4826, 0.2453, 0.4818], ["Y", 0.7135, 0.1522, 0.8345], ["O", 0.3188, 0.034, 0.6208], ["O", 0.54, 0.9214, 0.2403], ["Y", 0.3767, 0.5726, 0.5617], ["Zr", 0.8429, 0.6155, 0.3284], ["O", 0.7161, 0.2526, 0.4467], ["O", 0.2031, 0.1118, 0.1154], ["O", 0.8158, 0.0414, 0.6496], ["O", 0.9721, 0.4788, 0.8713], ["O", 0.0503, 0.0873, 0.5967], ["Y", 0.8617, 0.6573, 0.7585], ["O", 0.1294, 0.8547, 0.6083], ["Y", 0.0458, 0.6785, 0.0002], ["Y", 0.178, 0.9922, 0.4774], ["O", 0.9222, 0.3122, 0.5473], ["O", 0.1066, 0.3438, 0.7003], ["O", 0.9863, 0.5411, 0.6353], ["O", 0.9316, 0.6176, 0.1718], ["Y", 0.044, 0.7046, 0.5336], ["Y", 0.1783, 0.1635, 0.7251], ["O", 0.4138, 0.4412, 0.2181], ["O", 0.3957, 0.6871, 0.4003], ["O", 0.129, 0.7678, 0.3661], ["Y", 0.6362, 0.3968, 0.5555], ["O", 0.2046, 0.6292, 0.635], ["O", 0.2421, 0.1447, 0.3662], ["O", 0.7036, 0.7895, 0.7866], ["O", 0.4053, 0.3767, 0.9791], ["O", 0.763, 0.4853, 0.7015], ["Y", 0.7893, 0.3446, 0.294], ["O", 0.7314, 0.0427, 0.0029], ["Y", 0.2766, 0.2395, 0.9962], ["Y", 0.0818, 0.008, 0.9879], ["O", 0.1822, 0.6159, 0.1728], ["O", 0.7421, 0.5037, 0.4087], ["O", 0.3532, 0.1844, 0.8179], ["Y", 0.5377, 0.5695, 0.2982], ["O", 0.6261, 0.7844, 0.0157], ["O", 0.5863, 0.5566, 0.9337], ["Y", 0.135, 0.5215, 0.7729], ["O", 0.4045, 0.8076, 0.9002], ["O", 0.5602, 0.0138, 0.5157], ["O", 0.1154, 0.1928, 0.9044], ["O", 0.1578, 0.3931, 0.0655], ["O", 0.5002, 0.526, 0.7011], ["Y", 0.2336, 0.7782, 0.7648], ["Y", 0.3265, 0.5338, 0.064], ["Y", 0.992, 0.849, 0.2543], ["Zr", 0.2808, 0.7491, 0.2756], ["O", 0.9568, 0.1315, 0.086], ["O", 0.0606, 0.845, 0.0791], ["O", 0.1403, 0.3584, 0.3197], ["O", 0.901, 0.193, 0.3045], ["O", 0.885, 0.7935, 0.6274], ["O", 0.6095, 0.2707, 0.7056], ["O", 0.3189, 0.9081, 0.3716], ["O", 0.299, 0.8633, 0.1484], ["O", 0.8511, 0.702, 0.9569], ["Y", 0.4458, 0.8596, 0.5028], ["Y", 0.3518, 0.3275, 0.3685], ["Y", 0.6982, 0.9039, 0.6294], ["Zr", 0.4621, 0.8402, 0.0731], ["O", 0.449, 0.1984, 0.2341], ["O", 0.427, 0.012, 0.03], ["O", 0.2717, 0.4182, 0.5213], ["O", 0.4293, 0.678, 0.1561], ["O", 0.2303, 0.6161, 0.9131], ["O", 0.4159, 0.7627, 0.6623], ["Y", 0.5905, 0.1341, 0.3659], ["Y", 0.9826, 0.9389, 0.7066], ["O", 0.9161, 0.9442, 0.8854], ["O", 0.0472, 0.7176, 0.808], ["Y", 0.4011, 0.996, 0.8435], ["Zr", 0.9055, 0.3829, 0.7119], ["Y", 0.9814, 0.3113, 0.9817], ["Zr", 0.7753, 0.8736, 0.9645], ["O", 0.5752, 0.0189, 0.763], ["O", 0.7585, 0.016, 0.3474], ["O", 0.1875, 0.9665, 0.8286], ["O", 0.8164, 0.8956, 0.1546]]}, "run_times": ["r²SCAN and HSE06 on the channel's crystal in our DFT code (8 atoms): 26 s on 16 vCPUs (Intel Xeon).", "melt, quench and vibrations of the glass with PET-MAD, 6 runs (104 atoms): 812 to 2,100 s each on 4 vCPUs (AMD EPYC, Intel Xeon).", "r²SCAN relaxation of the glass in our DFT code, 6 runs (104 atoms): 89 to 534 s each on 16 vCPUs (AMD EPYC).", "levels of the glass in our DFT code, once with HSE06 and twice with dielectric-dependent PBE0, 6 runs (104 atoms): 220 to 393 s each on 16 vCPUs (AMD EPYC).", "melt and quench of the insulator on the channel with PET-MAD, 10 runs (208 atoms): 430 to 1,037 s each on 16 vCPUs (AMD EPYC, Intel Xeon).", "r²SCAN relaxation of the stack in our DFT code, 10 runs (208 atoms): 125 to 345 s each on 16 vCPUs (Intel Xeon)."]}